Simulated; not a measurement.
{"formula": "La2FeSi2", "space_group": "C2/m", "property": "magnetic ordering temperature, exchange couplings and magnons", "method": {"name": "r²SCAN linear response, with a classical Monte Carlo", "program": "The DFT code and UppASD 6.0.2"}, "notes": ["The spins are turned slightly, with all the electrons free to relax, and the energy is mapped on E = −Σ J e·e over pairs of unit vectors, so a positive J favours parallel spins.", "The Curie–Weiss temperature is much rougher than an ordering temperature, and can have the wrong sign where couplings compete.", "A coupling's neighbours are the number of such pairs that an atom of its first site has, on average.", "An element's sites are numbered as they come in the structure.", "The remaining notes are on the crystal's structure and ground state.", "r²SCAN puts the magnetic metals Cr, Fe and Co too low in energy beside many of their compounds, so one that has been made can seem unstable, most of all where that element is among its competing phases.", "A non-collinear magnetic order, of which none was calculated, may be lower.", "r²SCAN can give a metal moments that are too large, or that the real one lacks, and can choose the wrong order."], "caution": "Some of these results are doubtful; see the notes after them.", "values": {"neel_temperature_K": 237, "mean_field_temperature_K": 403, "curie_weiss_temperature_K": -656, "model_keeps_the_order": true, "magnon_bandwidth_meV": 141, "fastest_magnon_speed_km_per_s": 79, "slowest_magnon_speed_km_per_s": 38, "mean_spins_with_what_they_induce_μB": {"Fe": 2.23}, "chief_couplings": [{"pair": "Fe–Fe", "distance_Å": 3.3, "neighbours": 1, "spins": "opposed", "J_meV": -49.3}, {"pair": "Fe–Fe", "distance_Å": 3.3, "neighbours": 1, "spins": "parallel", "J_meV": -22.9}, {"pair": "Fe–Fe", "distance_Å": 4.29, "neighbours": 2, "spins": "opposed", "J_meV": -33.5}, {"pair": "Fe–Fe", "distance_Å": 6.21, "neighbours": 4, "spins": "half opposed", "J_meV": -5.5}, {"pair": "Fe–Fe", "distance_Å": 6.85, "neighbours": 1, "spins": "opposed", "J_meV": -3.8}, {"pair": "Fe–Fe", "distance_Å": 6.9, "neighbours": 1, "spins": "parallel", "J_meV": -6.9}, {"pair": "Fe–Fe", "distance_Å": 6.9, "neighbours": 1, "spins": "opposed", "J_meV": -5.2}, {"pair": "Fe–Fe", "distance_Å": 7.2, "neighbours": 2, "spins": "opposed", "J_meV": -4.3}]}, "structure": {"cell": {"a": 11.662, "b": 4.288, "c": 10.533, "beta": 119.45}, "sites": [["La", "4i", -0.0002, 0, 0.166], ["La", "4i", 0.1897, 0, 0.6006], ["Fe", "4i", 0.284, 0, 0.1329], ["Si", "4i", 0.3228, 0, 0.9279], ["Si", "4i", 0.4943, 0, 0.3755]], "relaxed_in": "r²SCAN", "starting_structure": "a calculated one from the Alexandria database"}, "ground_state": {"method": "r²SCAN", "program": "dft", "energy_above_hull_meV_per_atom": 69, "magnetic_order": "antiferromagnetic"}, "notes_on_the_results": {"notes": ["In this calculation it is a metal. The moments on La1 (0.14 μB) and La2 (0.13 μB) count as induced, and not as spins. Induced moments are by Hirshfeld's partitioning.", "All of one atom's couplings add up to: Fe +126 meV. In such a sum each counts as positive where it favours this order. The model fades them out between 12 and 24 Å, and each sum is of the faded ones, though the chief couplings are given whole. Pairs that the crystal's symmetry relates have different couplings in this order, which no Heisenberg model on a rigid lattice would give. One cause may be that the order strains the cell, so that the pairs' lengths differ from those listed by up to 0.06 Å. The couplings are therefore averaged for all but the magnons, and then add up to: Fe +104 meV. In the model, parallel spins lie 137 meV per spin above this order, with the structure held.", "In the model this order is stable against every small turn, so no spiral, canting or other order lies lower.", "Couplings that oppose this order cancel 39% of those that favour it. The Monte Carlo's figure is sensitive to errors in that share.", "The magnons are from linear spin-wave theory without anisotropy. The higher magnons would be broadened by the electrons' spin flips.", "The response is on a k-mesh of 224 points, with a smearing of 0.1 eV.", "A metal's distant couplings converge slowly. In our test on 142 metals of up to 16 atoms, by the force theorem, a k-mesh 1.5 times as fine, with the couplings faded out by 36 Å, changed the mean-field temperature by a median 1%. It changed those stiffnesses and magnon speeds that we would give as values by a median 3%, and one in ten by over 14%, and it reversed the order's stability against small turns in 9 of the metals.", "The remaining notes are on the crystal's structure and ground state.", "In its magnetic order, a distortion strains the crystal by up to 0.2% and shifts atoms by up to 0.03 Å, which is averaged out in the structure that is given."]}, "run_times": {"this_property": ["r²SCAN single point (20 atoms, 40 k-points, spin-polarised, light settings): 10 s on 16 vCPUs (Intel Xeon).", "r²SCAN single point with exchange couplings (20 atoms, 224 k-points, spin-polarised): 10 min on 60 vCPUs (Intel Xeon).", "UppASD, classical Heisenberg Monte Carlo temperature scan with the model's ground state and spin waves (4 spins and 996 couplings per cell, supercells of some thousands of spins): 4.2 min on 2 vCPUs (AMD EPYC).", "Together these used 10 vCPU-hours."]}}